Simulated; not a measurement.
{"formula": "CaAu4Al", "space_group": "Cmcm", "property": "orbital make-up of the electronic states", "method": {"name": "r²SCAN, with Löwdin's projections of the states", "program": "our DFT code", "known_error": "In our tests on 61 crystals, our DFT code and VASP agreed within 0.05 eV on a centre and 1 point on a share nine times in ten, but another choice of orbitals often changes a share by 10 to 60% of itself, and typically moves a centre by 0.1 eV, or by 0.3 for an early metal's d and 0.7 for a metal's p."}, "notes": ["Our DFT code projects the states on free atoms' orbitals, made orthogonal by Löwdin's method, and our own script averages over energy, so counts and shares are approximate.", "A shell's centre is the mean energy of the middle 80% of its filled states, over all its element's atoms, and its marks are the means around their 10% and 90% points. Its count includes its share of the bonds, so a formally empty shell has one too.", "Energies are from the Fermi level, and states are counted down to −12 eV, or −17 for Al 3p. A shell may have gaps between its marks, so its centre is a mean and needn't be a level. Weight in a distant band can pull a mark far out, and the centre too.", "Densities of states are of both spins, and are converged to about 5%, except beside narrow peaks and in dips. Those at the Fermi level are averaged over about 0.1 eV, so beside a steep edge they take in its tail.", "The empty d shell of Ca is projected on for the shares, and not for the counts.", "The d shell of Ca is wide enough to take in part of the neighbours' states, so its weight at the Fermi level can be too high.", "These states are calculated without spin–orbit coupling, which would split Au 5d."], "caution": "Some of these results are doubtful; see the notes after them.", "structure": {"cell": {"a": 4.231, "b": 16.697, "c": 6.606}, "sites": [["Ca", "4c", 0, 0.3926, 0.25], ["Au", "4a", 0, 0, 0], ["Au", "4c", 0, 0.5732, 0.25], ["Au", "8f", 0, 0.1729, 0.0385], ["Al", "4c", 0, 0.7301, 0.25]], "relaxed_in": "r²SCAN", "starting_structure": "a calculated one from the Alexandria database"}, "values": {"filled_shells": {"Au 5d": {"electrons_per_atom": 9.7, "centre_eV": -4.77, "lower_mark_eV": -6.3, "upper_mark_eV": -3.1}, "Al 3p": {"electrons_per_atom": 2.5, "centre_eV": -3.91, "lower_mark_eV": -7.3, "upper_mark_eV": -0.5}}, "states_at_the_fermi_level_per_eV_per_atom": 0.27, "mean_states_per_eV_per_atom_in_ranges_from_the_fermi_level": {"−1.5 to 0 eV": 0.33, "−0.3 to 0 eV": 0.31, "0 to 0.3 eV": 0.28, "0 to 1.5 eV": 0.38}, "shares_at_the_fermi_level_percent": {"Al 3p": 24, "Au 5d": 16, "Ca 3d": 15, "the rest": 45}, "states_at_the_fermi_level_per_eV_per_atom_of_its_element": {"Ca 3d": 0.24, "Au 5d": 0.066, "Al 3p": 0.39}}, "ground_state": {"method": "r²SCAN", "program": "our DFT code", "energy_above_hull_meV_per_atom": 80, "magnetic_order": "none"}, "notes_on_the_results": {"notes": ["Within 1.5 eV of the Fermi level the density of states, per eV and atom and averaged over about 0.1 eV, is highest (0.49) at +1.30 eV. Within 1.5 eV of the Fermi level it is lowest (0.27) at +0.05 eV.", "The rest of the states lies in shells that aren't named, such as most elements' outer s, or in no orbital, as between the atoms. At the Fermi level it is so large that the named shells are a poor description. Most metals' empty p shells aren't projected on, so their neighbours' counts and shares take in part of that weight."]}, "run_times": {"this_property": ["Our DFT code, r²SCAN single point with density of states, 2 runs (12 atoms, 486 k-points, 2,560-point k-mesh for the density of states): 35 to 75 s each on 16 vCPUs (AMD EPYC).", "Of these, the runs added for the analysis of the shells (methods run: r²SCAN) used 9.3 vCPU-minutes.", "Of these, the runs added for the analysis of the Fermi level (methods run: r²SCAN) used 20 vCPU-minutes.", "A calculation may also rest on runs that weren't added for it."]}}